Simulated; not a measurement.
{"formula": "C16H18Cu3N2O18P4", "space_group": "P-1", "property": "magnetic ordering temperature, exchange couplings and magnons", "method": {"name": "r²SCAN+rVV10 fit to collinear orders' energies, with a classical Monte Carlo", "program": "The DFT code and UppASD 6.0.2", "known_error": "Our tests had too few crystals with such spins to give its error."}, "notes": ["The couplings are from the energies of collinear orders, with the relaxed crystal held. 27 runs were made, in cells of up to 122 atoms. The k-meshes have 8 to 18 points.", "This fit gave KCuF₃ five times its measured temperature, so with spins on Cu its temperatures may be far too high.", "The Curie–Weiss temperature is much rougher than an ordering temperature, and can have the wrong sign where couplings compete.", "A coupling's neighbours are the number of such pairs that an atom of its first site has, on average.", "With the same couplings, quantum spins S would have mean-field and Curie–Weiss temperatures (S + 1)/S times as large as these classical ones.", "An element's sites are numbered as they come in the structure.", "The remaining notes are on the crystal's structure and ground state.", "r²SCAN binds monovalent Cu in oxides too weakly against divalent Cu and the metal, by about 0.1 eV for each Cu atom in our test against measurement. So it makes Cu₂O unstable against CuO and Cu, though the real one is stable.", "Without a U, the gap in r²SCAN+rVV10 of a compound with moments on an open d shell can be several times too narrow.", "r²SCAN+rVV10 can choose the wrong magnetic order, or give one to a crystal that really has none."], "caution": "Some of these results are doubtful; see the notes after them.", "structure": {"cell": {"a": 8.381, "b": 8.936, "c": 9.492, "alpha": 110.01, "beta": 101.42, "gamma": 108.92}, "sites": [["N", "2i", 0.3122, 0.542, 0.9875], ["H", "2i", 0.1334, 0.5157, 0.6103], ["H", "2i", 0.123, 0.3937, 0.0537], ["H", "2i", 0.1776, 0.6586, 0.2982], ["H", "2i", 0.2818, 0.4314, 0.8842], ["H", "2i", 0.1589, 0.9006, 0.4754], ["H", "2i", 0.3571, 0.9895, 0.9353], ["H", "2i", 0.4058, 0.9527, 0.3519], ["H", "2i", 0.4294, 0.878, 0.7859], ["H", "2i", 0.4963, 0.3074, 0.0739], ["Cu", "1a", 0, 0, 0], ["Cu", "2i", 0.2717, 0.25, 0.5262], ["C", "2i", 0.1998, 0.9131, 0.693], ["C", "2i", 0.2189, 0.5252, 0.085], ["C", "2i", 0.2517, 0.6723, 0.2187], ["C", "2i", 0.3817, 0.9804, 0.8247], ["C", "2i", 0.3804, 0.8349, 0.2492], ["C", "2i", 0.4383, 0.6962, 0.014], ["C", "2i", 0.4792, 0.4383, 0.4128], ["C", "2i", 0.4775, 0.8481, 0.1467], ["P", "2i", 0.0443, 0.7202, 0.7046], ["P", "2i", 0.1035, 0.0756, 0.7327], ["O", "2i", 0.0106, 0.7887, 0.8602], ["O", "2i", 0.0925, 0.0127, 0.38], ["O", "2i", 0.118, 0.3831, 0.4478], ["O", "2i", 0.1227, 0.1396, 0.9086], ["O", "2i", 0.1467, 0.6039, 0.7183], ["O", "2i", 0.2157, 0.234, 0.7103], ["O", "2i", 0.2249, 0.8627, 0.5433], ["O", "2i", 0.387, 0.2771, 0.3661], ["O", "2i", 0.4584, 0.4906, 0.67]], "relaxed_in": "r²SCAN+rVV10", "starting_structure": "a measured one from the Crystallography Open Database"}, "values": {"neel_temperature_K": null, "mean_field_temperature_K": 107, "curie_weiss_temperature_K": -98, "model_keeps_the_order": true, "magnon_bandwidth_meV": 47, "fastest_magnon_speed_km_per_s": 33, "mean_spins_with_what_they_induce_μB": {"Cu1": 1.0, "Cu2": 1.0}, "chief_couplings": [{"pair": "Cu1–Cu2", "distance_Å": 4.44, "neighbours": 2, "spins": "parallel", "J_meV": 0.19}, {"pair": "Cu1–Cu2", "distance_Å": 6.17, "neighbours": 2, "spins": "opposed", "J_meV": -7.5}, {"pair": "Cu2–Cu2", "distance_Å": 5.03, "neighbours": 1, "spins": "opposed", "J_meV": 0.22}, {"pair": "Cu2–Cu2", "distance_Å": 5.1, "neighbours": 1, "spins": "opposed", "J_meV": -23.7}]}, "ground_state": {"method": "r²SCAN+rVV10", "program": "dft", "energy_above_hull_meV_per_atom": 209, "magnetic_order": "antiferromagnetic"}, "notes_on_the_results": {"notes": ["They are fitted to E = −Σ J e·e over pairs of unit vectors, so a positive J favours parallel spins. There are 7 couplings, out to 7.4 Å, which take in those of longer bonds. Of the couplings, 3 are too small to tell from none, and taken as none. The fit misses the energies by 0.13 meV per spin, where those energies span 26 meV per spin.", "All of one atom's couplings add up to: Cu1 +15.4, Cu2 +31.2 meV. In such a sum each counts as positive where it favours this order. In the model, parallel spins lie 26 meV per spin above this order, with the structure held.", "In the model this order is stable against every small turn, so no spiral, canting or other order lies lower.", "In a classical Monte Carlo (UppASD) it orders at 6.5 K, against 107 K in mean field. Its couplings of over a twentieth of the strongest join the spins only into chains. The Monte Carlo's figure then rests on what little holds the order together, and on the shape of the sample that was simulated, so it isn't given as a value. Whether and where the real crystal orders would also depend on quantum fluctuations and on the anisotropy, which is left out.", "The magnons are from linear spin-wave theory without anisotropy. The long waves' speed in the slowest direction couldn't be settled."]}, "run_times": {"this_property": ["r²SCAN+rVV10 single point, 27 runs (spin-polarised): from 16 s (61 atoms, 18 k-points) to 41 s (122 atoms, 12 k-points) on 16 vCPUs (AMD EPYC), summing to 14 min.", "UppASD, classical Heisenberg Monte Carlo temperature scan with the model's ground state and spin waves (6 spins and 12 couplings per cell, supercells of some thousands of spins): 47 s on 16 vCPUs (AMD EPYC).", "Together these used 3.9 vCPU-hours."]}}